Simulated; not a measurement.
{"material": "amorphous SiO₂/largely crystalline HfO₂ with an oxide layer of 75% Zr and 25% Gd", "family": "dipole layers between amorphous silica and largely crystalline hafnia", "design": {"dopant": "Gd", "codopant": "Zr", "share": 75}, "added_cations_1e14_per_cm2": {"Gd": 1.81, "Zr": 5.44}, "method": "Learned potentials made this structure. NEP89 quenched the two films, and PET-MAD relaxed them, and then, with every mass set to 25 u, melted the middle of the stack at 5000 K, held it at 3200 K for 4.5 ps, cooled it to 1400 K in 9 ps and then to 100 K, and relaxed it. r²SCAN in VASP at 420 eV (PAW, Γ point, dipole correction) then relaxed it for up to 12 steps, towards 0.12 eV/Å. Atoms tagged 0 stayed where the potentials put them, and those tagged 2 moved as one body. A threshold shift is the vacuum step of a blank, which is the same stack with a layer of HfO₂, less this stack's. The learned potential is poor for open 4f shells, so it melted Y in place of Gd, and only the DFT relaxation tells the two apart. There Gd is trivalent, with its 4f electrons held in the core, so their levels are left out of the gap. Our DFT code has no PAW file of Eu, Gd or Yb with 4f in the core, so VASP calculated these cells. The undoped ones are our DFT code's.", "check_against_measurements": "This method missed its check: for six elements, differences between mean shifts were 0.32 V off, where 0.25 was allowed and predicting no change gives 0.44. That supports a large change's direction, and not its size. The other quantities are unchecked. Measured with Gd alone, in other stacks: about −0.35 V from a cap of unknown dose, though +0.11 V without the gate's silicon overlayer (Caraveo-Frescas et al., Applied Physics Letters, 2012). No measured shift was compared for Zr.", "limits": "There is no silicon channel, gate metal or fixed charge, and the layer was put at the interface by hand. The potentials have no explicit long-range electrostatics. PET-MAD's energies favour large dipoles more than r²SCAN's do, so it probably exaggerates differences between layers. The slab's free faces can set its gap. The melt's height is fixed by an assumed volume for each oxide, which the added thickness mostly repeats.", "note": "This is one small glass. Its step scatters from glass to glass by 0.6 to 1.2 V, depending on the layer, so only the mean of many is a prediction. A state's shares are of its weight inside VASP's PAW spheres, and another division would give other shares.", "zero_of_the_shifts": "The blank only adds HfO₂ to HfO₂, which should shift nothing, yet its vacuum step lies 0.26 ± 0.05 V from that of the stack with no layer, for an unknown cause. So the zero of these shifts is unsure by about that much, and those from the blank were mostly more negative than the measured ones. This layer's mean shift is negative from the blank and positive from the stack with no layer, so the calculation doesn't show which way it moves a threshold.", "threshold_shift_of_all_cells_V": {"mean": -0.094, "standard_error": 0.072, "cells": 128, "mean_from_the_stack_with_no_layer": 0.171}, "r2SCAN": {"vacuum_step_hafnia_less_silica_eV": -2.186, "slab_gap_eV": 3.796, "highest_filled_state_shares": {"O": 0.97, "Si": 0.0, "Hf": 0.01, "Gd": 0.02, "Zr": 0.01}, "lowest_empty_state_shares": {"O": 0.14, "Si": 0.0, "Hf": 0.85, "Gd": 0.0, "Zr": 0.01}, "threshold_shift_V": 0.768, "largest_force_left_eV_per_angstrom": 0.081, "dopants": {"Gd": {"effective_coordination_number": 6.24, "oxygen_bond_angstrom": 2.32, "share_of_its_oxygens_on_Si": 0.69, "share_of_its_oxygens_on_Hf": 0.31}, "Zr": {"effective_coordination_number": 4.84, "oxygen_bond_angstrom": 2.055, "share_of_its_oxygens_on_Si": 0.71, "share_of_its_oxygens_on_Hf": 0.32}}, "Si_O_Si_bridges": 35, "oxygens_on_one_Si": 26, "O_O_bonds": 0}, "structure_from_the_learned_potentials": {"cell_angstrom": [10.5, 10.5, 29.0], "elements": "O O O O O O Si O O O O O Si Si O O Si O O Si O O Si Si O O O Si O Si Si O O O O O Si O O O Si O O Si Si Si O Si Si Si Si Si O O Si Si O O O O O Si O O Si O O O O O O O Hf O Hf Hf O Hf Hf Hf O Hf O O O O O O O Hf Hf O Hf Hf O O O O Hf O O O Hf O O O O Hf O O O O O Hf O O O Hf Hf Hf O Hf O O O Hf Hf O O O O O O O O O O Hf Hf O O O Hf O Gd O O O Zr Gd Zr O Zr O O O Zr Zr O O O O O O O O Zr", "tags": "11011101000011110100001111110101011001101010001011111001111110011000000121112121222212212121211121221121211211122111211112222122112212222121112211111111111111111111111", "positions_angstrom": [[0.602, 3.161, 12.455], [7.677, 2.261, 9.206], [5.738, 10.232, 6.156], [9.088, 9.228, 15.034], [4.788, 5.722, 10.859], [4.174, 0.729, 10.606], [6.43, 6.566, 7.384], [1.764, 5.541, 12.575], [1.25, 0.537, 7.269], [0.655, 1.933, 5.149], [3.642, 8.702, 6.594], [6.142, 5.999, 8.906], [6.509, 9.401, 11.549], [5.198, 6.917, 9.873], [10.048, 1.358, 8.948], [7.262, 0.467, 14.484], [0.728, 7.141, 7.785], [2.194, 1.752, 9.353], [9.621, 7.134, 5.238], [8.644, 1.46, 8.123], [10.139, 5.967, 7.543], [3.02, 0.403, 5.476], [4.859, 5.018, 12.286], [6.512, 3.387, 17.07], [3.069, 1.909, 18.283], [5.387, 9.965, 12.602], [0.977, 9.605, 14.585], [1.242, 4.292, 13.436], [0.461, 9.756, 5.043], [8.281, 0.015, 15.617], [0.999, 1.764, 8.306], [2.608, 7.775, 11.622], [2.16, 6.698, 7.133], [1.059, 7.33, 9.358], [8.572, 2.322, 11.709], [4.944, 6.432, 6.67], [1.363, 0.512, 5.653], [7.136, 0.142, 10.67], [10.465, 4.831, 14.429], [7.773, 0.113, 7.897], [3.198, 0.432, 9.41], [8.379, 9.39, 5.727], [10.191, 0.581, 12.742], [7.14, 9.61, 6.784], [4.124, 10.233, 6.533], [3.674, 7.267, 7.305], [6.139, 2.361, 11.61], [10.28, 2.947, 6.133], [1.578, 8.398, 10.473], [1.994, 0.37, 14.728], [2.719, 6.808, 12.915], [9.864, 2.119, 12.712], [9.917, 7.133, 13.286], [0.056, 8.493, 7.19], [9.87, 8.713, 5.737], [7.343, 1.75, 10.718], [2.338, 3.734, 14.476], [0.286, 8.899, 11.25], [5.86, 8.206, 10.604], [3.969, 3.702, 12.253], [7.567, 7.325, 18.039], [9.252, 5.818, 6.186], [8.962, 2.128, 6.671], [7.805, 8.832, 12.331], [9.839, 6.329, 14.629], [9.746, 4.379, 5.542], [3.961, 7.389, 8.9], [6.796, 8.162, 7.447], [7.65, 5.815, 6.592], [4.055, 0.388, 8.027], [0.745, 3.134, 7.449], [2.328, 9.595, 9.67], [5.079, 6.705, 22.426], [8.543, 1.685, 20.278], [4.954, 0.834, 18.217], [9.154, 8.094, 16.82], [5.078, 2.821, 23.9], [6.945, 8.361, 19.736], [3.328, 4.117, 23.53], [1.623, 0.498, 18.605], [1.579, 2.822, 23.902], [6.83, 9.368, 23.527], [10.329, 0.339, 22.141], [6.828, 2.868, 21.945], [5.581, 0.177, 16.554], [5.081, 8.074, 23.898], [5.078, 0.014, 23.952], [1.447, 4.49, 16.689], [3.326, 2.867, 21.945], [1.462, 5.526, 18.363], [3.329, 9.368, 23.527], [8.562, 6.977, 20.351], [6.826, 4.118, 23.53], [10.233, 3.002, 19.868], [10.164, 6.827, 18.339], [6.979, 2.153, 18.153], [3.329, 0.34, 22.138], [7.901, 9.698, 17.026], [8.576, 6.704, 22.428], [10.332, 8.118, 21.941], [1.506, 9.485, 19.983], [8.888, 9.45, 19.551], [10.329, 9.365, 23.529], [1.522, 1.675, 20.304], [3.33, 5.59, 22.141], [3.532, 9.884, 18.574], [5.028, 4.361, 20.298], [1.578, 6.704, 22.425], [3.33, 4.684, 18.292], [8.475, 4.258, 20.261], [4.984, 2.849, 17.009], [8.579, 8.073, 23.899], [8.578, 0.014, 23.957], [6.609, 3.308, 19.995], [7.201, 3.74, 15.696], [0.372, 9.253, 17.537], [10.329, 2.865, 21.948], [8.409, 0.635, 18.471], [10.444, 8.238, 19.843], [3.352, 3.307, 19.839], [2.576, 0.93, 13.351], [5.08, 1.454, 22.427], [3.33, 8.117, 21.943], [1.578, 5.263, 23.953], [5.078, 5.264, 23.954], [8.51, 5.593, 18.777], [1.578, 1.454, 22.429], [8.58, 2.823, 23.902], [5.05, 1.825, 20.162], [1.424, 4.209, 19.922], [8.575, 5.264, 23.956], [6.827, 5.59, 22.14], [1.61, 6.896, 20.243], [6.832, 8.118, 21.942], [1.578, 8.072, 23.896], [6.831, 0.342, 22.139], [1.579, 0.013, 23.955], [3.195, 8.171, 19.63], [10.328, 4.118, 23.531], [8.893, 1.271, 16.441], [5.093, 7.569, 20.01], [9.904, 4.229, 18.144], [8.58, 1.455, 22.431], [10.326, 5.59, 22.142], [10.368, 2.93, 16.066], [10.348, 1.548, 18.402], [3.219, 9.96, 15.487], [5.073, 1.707, 14.133], [3.375, 3.987, 16.253], [7.041, 2.67, 13.711], [4.157, 1.708, 12.325], [0.21, 7.102, 15.812], [5.259, 10.135, 14.682], [6.818, 4.581, 18.167], [5.797, 8.105, 14.874], [2.447, 7.356, 14.401], [9.703, 9.125, 12.868], [6.141, 6.232, 14.805], [6.276, 4.896, 13.142], [6.455, 10.197, 19.175], [1.469, 1.411, 15.884], [4.25, 6.249, 13.206], [4.711, 5.377, 15.828], [8.364, 6.439, 15.424], [9.248, 2.558, 14.155], [2.518, 7.344, 17.829], [1.896, 8.341, 15.974]]}, "structure_after_r2SCAN": {"cell_angstrom": [10.5, 10.5, 29.0], "elements": "O O O O O O Si O O O O O Si Si O O Si O O Si O O Si Si O O O Si O Si Si O O O O O Si O O O Si O O Si Si Si O Si Si Si Si Si O O Si Si O O O O O Si O O Si O O O O O O O Hf O Hf Hf O Hf Hf Hf O Hf O O O O O O O Hf Hf O Hf Hf O O O O Hf O O O Hf O O O O Hf O O O O O Hf O O O Hf Hf Hf O Hf O O O Hf Hf O O O O O O O O O O Hf Hf O O O Hf O Gd O O O Zr Gd Zr O Zr O O O Zr Zr O O O O O O O O Zr", "tags": "11011101000011110100001111110101011001101010001011111001111110011000000121112121222212212121211121221121211211122111211112222122112212222121112211111111111111111111111", "positions_angstrom": [[0.4, 3.208, 12.487], [7.639, 2.269, 9.179], [5.738, 10.232, 6.156], [8.829, 9.248, 15.067], [4.78, 5.774, 10.891], [4.122, 0.664, 10.615], [6.43, 6.566, 7.384], [1.539, 5.603, 12.613], [1.25, 0.537, 7.269], [0.655, 1.933, 5.149], [3.642, 8.702, 6.594], [6.142, 5.999, 8.906], [6.392, 9.438, 11.554], [5.197, 6.928, 9.864], [10.044, 1.366, 8.952], [6.946, 0.442, 14.489], [0.728, 7.141, 7.785], [2.19, 1.738, 9.36], [9.621, 7.134, 5.238], [8.644, 1.46, 8.123], [10.139, 5.967, 7.543], [3.02, 0.403, 5.476], [4.693, 5.033, 12.287], [6.132, 3.372, 17.075], [2.621, 1.911, 18.276], [5.232, 9.918, 12.606], [0.715, 9.564, 14.495], [1.014, 4.349, 13.467], [0.461, 9.756, 5.043], [7.946, -0.013, 15.628], [0.999, 1.764, 8.306], [2.496, 7.805, 11.671], [2.16, 6.698, 7.133], [1.023, 7.322, 9.369], [8.393, 2.363, 11.704], [4.944, 6.432, 6.67], [1.363, 0.512, 5.653], [6.989, 0.193, 10.678], [10.215, 4.854, 14.442], [7.773, 0.113, 7.897], [3.17, 0.396, 9.392], [8.379, 9.39, 5.727], [10.043, 0.622, 12.716], [7.14, 9.61, 6.784], [4.124, 10.233, 6.533], [3.674, 7.267, 7.305], [5.955, 2.422, 11.53], [10.28, 2.947, 6.133], [1.492, 8.409, 10.483], [1.689, 0.379, 14.636], [2.532, 6.834, 12.961], [9.672, 2.148, 12.709], [9.682, 7.144, 13.296], [0.056, 8.493, 7.19], [9.87, 8.713, 5.737], [7.195, 1.8, 10.677], [2.154, 3.827, 14.482], [0.191, 8.908, 11.257], [5.83, 8.23, 10.584], [3.754, 3.753, 12.188], [7.15, 7.317, 18.022], [9.252, 5.818, 6.186], [8.962, 2.128, 6.671], [7.693, 8.914, 12.354], [9.581, 6.351, 14.64], [9.746, 4.379, 5.542], [3.961, 7.389, 8.9], [6.796, 8.162, 7.447], [7.65, 5.815, 6.592], [4.055, 0.388, 8.027], [0.745, 3.134, 7.449], [2.265, 9.582, 9.662], [4.612, 6.732, 22.408], [8.094, 1.689, 20.27], [4.519, 0.824, 18.188], [8.795, 8.082, 16.813], [4.612, 2.848, 23.881], [6.507, 8.352, 19.697], [2.862, 4.144, 23.511], [1.188, 0.49, 18.658], [1.112, 2.849, 23.884], [6.364, 9.396, 23.509], [9.862, 0.366, 22.123], [6.362, 2.895, 21.927], [5.21, 0.217, 16.539], [4.615, 8.101, 23.879], [4.612, 0.041, 23.933], [1.075, 4.499, 16.705], [2.86, 2.894, 21.926], [1.028, 5.527, 18.369], [2.862, 9.395, 23.509], [8.1, 6.98, 20.342], [6.36, 4.145, 23.511], [9.789, 3.019, 19.859], [9.733, 6.841, 18.344], [6.562, 2.141, 18.168], [2.862, 0.367, 22.119], [7.532, 9.655, 17.019], [8.11, 6.731, 22.409], [9.866, 8.145, 21.922], [1.084, 9.492, 20.032], [8.438, 9.441, 19.555], [9.863, 9.392, 23.51], [1.08, 1.686, 20.318], [2.864, 5.617, 22.122], [3.085, 9.881, 18.556], [4.598, 4.338, 20.287], [1.112, 6.731, 22.407], [2.91, 4.721, 18.338], [8.035, 4.262, 20.259], [4.591, 2.855, 17.014], [8.113, 8.1, 23.88], [8.112, 0.042, 23.938], [6.185, 3.299, 19.98], [6.918, 3.68, 15.744], [-0.018, 9.278, 17.612], [9.863, 2.892, 21.929], [7.967, 0.619, 18.47], [10.014, 8.264, 19.832], [2.918, 3.308, 19.829], [2.378, 0.897, 13.283], [4.614, 1.482, 22.408], [2.864, 8.144, 21.924], [1.112, 5.29, 23.934], [4.612, 5.291, 23.936], [8.078, 5.603, 18.78], [1.112, 1.481, 22.411], [8.114, 2.85, 23.884], [4.604, 1.82, 20.139], [0.987, 4.2, 19.911], [8.109, 5.291, 23.937], [6.361, 5.617, 22.121], [1.154, 6.913, 20.237], [6.366, 8.146, 21.923], [1.112, 8.099, 23.878], [6.365, 0.369, 22.121], [1.113, 0.04, 23.936], [2.75, 8.183, 19.623], [9.861, 4.145, 23.513], [8.482, 1.256, 16.483], [4.645, 7.601, 20.012], [9.5, 4.267, 18.173], [8.114, 1.482, 22.412], [9.86, 5.617, 22.123], [9.983, 2.922, 16.102], [9.93, 1.56, 18.42], [2.885, 10.002, 15.48], [4.816, 1.723, 14.05], [3.038, 4.061, 16.3], [6.812, 2.675, 13.683], [3.935, 1.757, 12.25], [-0.076, 7.145, 15.834], [4.942, 10.163, 14.638], [6.411, 4.57, 18.176], [5.502, 8.143, 14.908], [2.262, 7.358, 14.466], [9.597, 9.148, 12.873], [5.833, 6.267, 14.839], [6.057, 4.886, 13.211], [6.021, 10.186, 19.13], [1.08, 1.435, 15.725], [4.056, 6.244, 13.233], [4.443, 5.408, 15.906], [8.1, 6.44, 15.436], [9.017, 2.533, 14.151], [2.108, 7.342, 17.852], [1.614, 8.368, 15.99]]}, "run_times": ["melt and quench of 2 cells with the learned potential PET-MAD, 64 runs (167 atoms): 2,199 to 8,080 s each on 4 vCPUs (AMD EPYC, Intel Xeon).", "r²SCAN relaxation in VASP, 128 runs (167 atoms): 835 to 5,429 s each on 16 vCPUs (AMD EPYC, Intel Xeon).", "HSE06 single point in VASP, 4 runs (167 atoms): 1,705 to 3,071 s each on 16 vCPUs (AMD EPYC, Intel Xeon)."]}